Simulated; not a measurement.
{"formula": "HgAsS2Br", "space_group": "P2_1/m", "property": "Bader charges", "method": {"name": "r²SCAN+rVV10, with Bader's analysis of the density", "program": "our DFT code", "known_error": "In our tests on over 100 crystals, our DFT code's and VASP's mean charges of an element differed by 0.01 e in the median, and by about 0.3 e at most, in perchlorates, where our DFT code's match a calculation with all the electrons."}, "notes": ["Sites are numbered by element in the order of the structure's list, and are given only where an element's atoms differ by 0.05 e or more.", "A Bader charge is not an oxidation state: in a salt it's usually smaller, and in an alloy it also counts how the atoms share the space.", "Our own script averages the atoms' charges, and gives any maximum of the density on a bond between two like atoms of a non-metal or metalloid to those atoms.", "The values leave out spin–orbit coupling.", "The remaining notes are on the crystal's structure and ground state.", "The gap in r²SCAN+rVV10 is typically 20 to 30% too narrow, by our tests."], "values": {"mean_charges_e": {"Hg": 0.65, "As": 0.91, "S": -0.58, "Br": -0.41}, "charges_of_unlike_sites_e": {"S1": -0.6, "S2": -0.55}, "mean_basin_volumes_Å3": {"Hg": 23.7, "As": 20.6, "S": 26.3, "Br": 34.2}}, "structure": {"cell": {"a": 6.148, "b": 5.171, "c": 8.371, "beta": 99.96}, "sites": [["Hg", "2e", 0.2328, 0.25, 0.4865], ["As", "2e", 0.1453, 0.25, 0.9151], ["S", "2e", 0.8415, 0.25, 0.0262], ["S", "2e", 0.9598, 0.25, 0.657], ["Br", "2e", 0.5137, 0.25, 0.3035]], "relaxed_in": "r²SCAN+rVV10", "starting_structure": "a calculated one from the Alexandria database"}, "ground_state": {"method": "r²SCAN+rVV10", "program": "our DFT code", "energy_above_hull_meV_per_atom": 54, "magnetic_order": "none"}, "run_times": {"this_property": ["Our DFT code, r²SCAN+rVV10 single point with Bader charges (10 atoms, 150 k-points): 6 s on 16 vCPUs (AMD EPYC)."]}}